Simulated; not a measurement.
{"step": "Si3H8* → SiH3SiH2SiH2* + H*", "covered_by": "Si*, 18 in the cell, or 15.6 a nm²", "face": "NiSi₂(111)", "about": "Part of a network of reactions for the thermal atomic layer deposition of NiSi2 on itself. The slab was cut from the crystal at rev-vdW-DF2's lattice (a = 5.437 Å), and is 10.9 Å thick, with its lowest 50% of atoms held and Si outermost. In rev-vdW-DF2 it had the lowest surface energy of 18 endings of 9 low-index faces that aren't polar, each in its smallest cell, at chemical potentials midway between those of the film's equilibria with its two neighbouring solids. In rev-vdW-DF2's tests of this slab with Cl, CO and an adatom, a finer k-mesh than the energies' moved an energy of adsorption by up to 0.02 eV (2.5%), a wider cell (where the site was the same) by 0.009 eV (1.1%), and more held layers by 0.01 eV (1.2%), where the percentages are of those energies' mean size.", "method": "Plane-wave PAW DFT in our DFT code. rev-vdW-DF2 made the structures and vibrations, from starts that learned potentials proposed, and r²SCAN+rVV10, optB88-vdW and RPBE are single points on those structures. optB88-vdW is close kin to rev-vdW-DF2, so their agreement shows little. RPBE has no dispersion, so it binds large fragments too weakly, to the slab and to each other. A star marks what is adsorbed. Energies are electronic, with no zero-point energy unless they say so. PET-MAD ran with D3 dispersion. The slab is Ni36Si72, with its lowest 54 atoms held, in a cell of 1.15 nm² by 32.5 Å, with a dipole correction. Its k-mesh is 2×2 shifted for structures and 3×3 shifted for energies, which are extrapolated from a Gaussian smearing of 0.2 eV. Each energy had a search for lower electronic states. rev-vdW-DF2's also tested for a magnet, and the other methods have spin only where it found one. In a bond or a structure the slab's atoms are marked (s) and the layer's (l), and z is from the slab's highest atom under the layer alone. Atoms count as bonded within 1.22 times the sum of their covalent radii plus 0.1 Å, and hollows of different stacking aren't told apart. Wavenumbers are with the slab held still, so by the reduced mass the stretch of a bond to one of its atoms is too low, by up to about half where that atom is much the lighter. The layer is held still too, so the stretch of a heavy atom's bond to one of its light atoms can be several times too low. The layer serves as the surface. Its atoms stay near their places in the lowest arrangement found in which all touch the slab, and none of the slab's moves by over about 1.8 Å. Each energy is taken against that layer alone. Whatever the equation names is added to the whole layer. Whether such a layer would form, or last at a process's temperature, isn't tested here. Each reactant and product is at its lowest found, in a cell of its own with the whole layer. But Si3H8* was sought by landing the free molecule, so a lower form may lie behind a barrier. A path may pass through such a form, and the values still count from the given one.", "the_layer_alone_in_rev-vdW-DF2": {"copies_by_their_bonds": {"Si to 1 Ni and 3 Si": 9, "Si to 1 Si": 9}, "contacts_of_bonding_length_between_copies": {"Si–Si": 27}}, "search": "The learned potential PET-MAD began 18 scans and 40 guesses with the bonds half made, and refined the lowest. DFT tried 3 of its lowest paths, and a lower one may exist. Moves between sites are taken to be faster than the step.", "known_errors": ["Against 15 barriers of small molecules on Ru, Rh, Ir and NiAl, derived from measurements (three are those of functionals that match molecular beams, one of them RPBE), the mean absolute error was 0.41 eV (46% of the mean size) in rev-vdW-DF2, 0.50 (55%) in r²SCAN+rVV10, 0.35 (39%) in optB88-vdW and 0.16 (18%) in RPBE. On average rev-vdW-DF2 put the 7 from the gas 0.56 eV (77%) too low, the 5 splittings on the surface 0.29 eV (31%) too low and the 3 recombinations 0.28 eV (22%) too high. In rev-vdW-DF2, 29 differences between them of over 0.2 eV (0.87 on average) were 58% off, and 86% had the right sign. So rev-vdW-DF2 missed our pass mark (0.2 eV and 25%, with differences under 50% off and 85% right in sign). RPBE met it. Trends between faces are barely tested. No measured case had a halogen, a precursor or a large ligand, or was on Mo or a silicide.", "That check is of clean faces. Among spectators only two values were checked, water's binding among O on Ru and CO's barrier to burning among O on Rh (with 0.44 of a layer, against the measured 0.5), and the mean absolute error was 0.18 eV (20% of the mean size) in rev-vdW-DF2, 0.33 (37%) in r²SCAN+rVV10, 0.18 (21%) in optB88-vdW and 0.27 (30%) in RPBE. These are too few for a pass.", "A lower arrangement may exist. A fragment that is no step's reactant has seldom had such a start.", "Of 161 random states and tops on covered faces, a search twice as long from another seed found one lower by over 0.1 eV for 29 (18%), by 1.12 eV at most, and only a higher one for 25. It found one for 1 of the 2 that had none.", "In 14 random cases with no spin in the narrower cells, VASP's r²SCAN+rVV10 gave the saddles' heights over their two ends within 0.008 eV of this program's on average (1.0% of their mean size), and 0.04 eV at worst."], "outcome": "The top is a saddle that was converged on DFT's forces, with a negative curvature along its mode. DFT relaxations from its two sides gave the structures before and after it. Those could stop at 0.05 eV/Å, so either may be a shelf and no true minimum.", "top_above_the_reactants_eV": {"covered": {"rev-vdW-DF2": 0.75, "r²SCAN+rVV10": 0.77, "optB88-vdW": 0.82, "RPBE": 0.92, "range": "0.17 eV, 21% of their mean size (0.07 eV without RPBE)"}, "clean": {"rev-vdW-DF2": 0.74, "r²SCAN+rVV10": 0.71, "optB88-vdW": 0.82, "RPBE": 0.87}}, "top_above_the_free_molecule_eV": {"covered": {"rev-vdW-DF2": 0.3, "r²SCAN+rVV10": 0.32, "optB88-vdW": 0.28, "RPBE": 1.23, "range": "0.95 eV, 178% of their mean size (0.04 eV without RPBE)", "signs": "agree"}, "clean": {"rev-vdW-DF2": 0.21, "r²SCAN+rVV10": 0.2, "optB88-vdW": 0.19, "RPBE": 1.16}}, "top_above_the_products_eV": {"covered": {"rev-vdW-DF2": 1.73, "r²SCAN+rVV10": 1.89, "optB88-vdW": 1.99, "RPBE": 1.82, "range": "0.26 eV, 14% of their mean size (0.26 eV without RPBE)"}}, "reaction_energy_eV": {"covered": {"rev-vdW-DF2": -0.98, "r²SCAN+rVV10": -1.12, "optB88-vdW": -1.17, "RPBE": -0.9, "range": "0.27 eV, 26% of their mean size (0.19 eV without RPBE)", "signs": "agree"}}, "rise_of_the_top_from_the_clean_face_eV": {"rev-vdW-DF2": 0.09, "r²SCAN+rVV10": 0.13, "optB88-vdW": 0.09, "RPBE": 0.07, "range": "0.06 eV, of values near zero (0.04 eV without RPBE)", "signs": "agree"}, "rates": {"about": "By transition-state theory, at kT/h over the highest in free energy of the top and the two sides, with no tunnelling, diffusion or count of equivalent paths. Where two fragments meet, a constant is per site, and is to be multiplied by both coverages. The adsorbate's atoms vibrate harmonically on a rigid slab, with imaginary modes and those under 50 cm⁻¹ raised to that, which understates the entropy of what is loosely bound. They leave out the layer's own vibrations and the entropy of its arrangements.", "°C": [200, 300, 400], "forward": {"rev-vdW-DF2_zero_point_change_to_the_top_eV": -0.1, "rev-vdW-DF2_prefactor_over_the_top_at_300_°C_per_s": "5.9e+11", "log10_rate_constant_per_s": {"rev-vdW-DF2": [4.8, 6.1, 6.9], "r²SCAN+rVV10": [4.6, 5.9, 6.8], "optB88-vdW": [4.0, 5.4, 6.4], "RPBE": [3.0, 4.5, 5.6], "range": [1.8, 1.6, 1.3], "range_without_RPBE": [0.8, 0.7, 0.5]}}, "backward": {"rev-vdW-DF2_zero_point_change_to_the_top_eV": -0.09, "rev-vdW-DF2_prefactor_over_the_top_at_300_°C_per_s": "5.4e+12", "log10_rate_constant_per_s": {"rev-vdW-DF2": [-4.8, -1.7, 0.5], "r²SCAN+rVV10": [-6.5, -3.1, -0.7], "optB88-vdW": [-7.6, -4.0, -1.5], "RPBE": [-5.7, -2.5, -0.2], "range": [2.8, 2.3, 2.0], "range_without_RPBE": [2.8, 2.3, 2.0]}}, "from_the_gas": {"about": "Of an ideal gas that is trapped at every collision, and then either leaves or takes this step, on 15 sites a nm².", "collisions_per_site_and_s_at_10_Pa": [8400.0, 7600.0, 7000.0], "log10_chance_per_collision": {"rev-vdW-DF2": [-7.3, -6.7, -6.3], "r²SCAN+rVV10": [-7.6, -6.9, -6.5], "optB88-vdW": [-7.1, -6.5, -6.1], "RPBE": [-17.3, -14.9, -13.3], "range": [10.2, 8.4, 7.2], "range_without_RPBE": [0.5, 0.4, 0.4]}}}, "in_rev-vdW-DF2": {"apart": {"Si3H8*": "no bond to the slab", "H*": "H to 1 Si", "SiH3SiH2SiH2*": "Si to 1 Si"}, "along_the_path": {"before": {"eV_against_the_top_on_the_structures_mesh": -0.73, "parting_Si1–H3_Å": 1.5, "bonded": "no bond to the slab"}, "top": {"eV_against_the_top_on_the_structures_mesh": 0.0, "parting_Si1–H3_Å": 1.81, "bonded": "Si to 1 Si; H to 1 Si"}, "after": {"eV_against_the_top_on_the_structures_mesh": -1.06, "parting_Si1–H3_Å": 3.95, "bonded": "Si to 1 Si; H to 1 Si"}}, "at_the_top": {"bonds_to_the_slab_Å": {"Si1–Si(l)": [2.68], "H3–Si(l)": [1.74]}, "own_bonds_Å": {"Si1–H2": 1.51, "Si1–H3": 1.81, "Si1–H4": 1.51, "Si1–Si5": 2.35, "Si5–H6": 1.5, "Si5–H7": 1.5, "Si5–Si8": 2.35, "Si8–H9": 1.5, "Si8–H10": 1.5, "Si8–H11": 1.5}, "bader_charge_e": -0.29, "bader_charges_e": {"Si1": 1.42, "Si5": 1.29, "Si8": 1.93}, "work_function_eV": {"the_layer_alone": 4.77, "with_it": 4.66}, "wavenumbers_cm-1": "563i 36 38 64 74 109 157 167 200 337 362 386 439 458 496 526 590 634 644 731 840 888 896 912 919 1154 2014 2048 2103 2112 2116 2134 2145", "structure_Å": "Si1 0.00 0.00 5.01; H2 0.93 0.79 5.90; H3 1.46 -0.14 3.96; H4 -1.30 0.73 5.23; Si5 -0.18 -2.18 5.87; H6 -1.14 -2.98 5.03; H7 -0.75 -2.11 7.25; Si8 1.94 -3.20 5.96; H9 2.86 -2.60 4.95; H10 2.53 -2.95 7.31; H11 1.87 -4.67 5.73; Si(l) -1.01 -0.21 2.53; Si(l) 2.59 -0.23 2.63"}}, "notes": ["Si3H8* is taken as it lands from the gas, with no full bond from its Si to the slab. A form with one may be much lower, and may be the one in which it lands on another face.", "In RPBE the reactant lies above the free molecule at this structure, so barriers and rates from that state mean little there."], "doubts": ["Some of these results are doubtful; see the notes after them."], "notes_on_the_results": {"doubts": ["SiH3SiH2SiH2* moves an atom of the slab or the layer by 1.41 Å, so it doesn't simply lie on the face as that was cut."]}, "run_times": ["a search for a fragment's layers with the learned potential PET-MAD (129 atoms): 3,088 s on 16 vCPUs (AMD EPYC).", "anneals by molecular dynamics, and relaxations with a learned potential, and not DFT (126 atoms): 99 s on one shared H100.", "relaxations with a learned potential, and not DFT (126 atoms): 1 s on one shared H100.", "rev-vdW-DF2 relaxation of a slab in our DFT code, 2 runs (126 atoms): 89 to 94 s each on 16 vCPUs (AMD EPYC, Intel Xeon).", "rev-vdW-DF2 single point on a slab in our DFT code, with a search for lower electronic states, 4 runs (126 to 137 atoms): 61 to 829 s each on 16 vCPUs (AMD EPYC, Intel Xeon).", "a search for a fragment's poses with the learned potential PET-MAD (137 atoms): 900 s on 16 vCPUs (AMD EPYC).", "a search for a step's saddles with the learned potential PET-MAD (137 atoms): 992 s on 16 vCPUs (Intel Xeon).", "rev-vdW-DF2 search for a saddle and its ends in our DFT code, with the learned potential PET-MAD choosing the steps (137 atoms): 951 s on 16 vCPUs (AMD EPYC).", "r²SCAN+rVV10 single point on a slab in our DFT code, with a search for lower electronic states, 2 runs (126 to 137 atoms): 257 to 264 s each on 16 vCPUs (AMD EPYC).", "optB88-vdW single point on a slab in our DFT code, with a search for lower electronic states, 2 runs (126 to 137 atoms): 65 to 178 s each on 16 vCPUs (AMD EPYC, Intel Xeon).", "RPBE single point on a slab in our DFT code, with a search for lower electronic states, 2 runs (126 to 137 atoms): 45 to 63 s each on 16 vCPUs (AMD EPYC).", "rev-vdW-DF2 force constants of an adsorbate by finite differences in our DFT code, 2 runs (137 atoms): 624 to 1,991 s each on 16 vCPUs (AMD EPYC, Intel Xeon)."]}